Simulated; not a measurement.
{"formula": "ZrFe2", "space_group": "Fd-3m", "property": "relaxed structure and formation energy", "method": {"name": "r²SCAN", "program": "dft", "known_error": "On magnetic metals in our tests, it missed measured formation enthalpies by 0.08 eV per atom and volumes by 2% on average."}, "notes": ["A learned potential took the relaxation's first steps, and DFT finished it. No distortion of lower symmetry was looked for, except any that an order of spins or orbitals brings, so the crystal may be unstable against one.", "The hull is built from a list of measured and predicted phases of these elements, in the same method. Most of those were relaxed by a learned potential and then loosely by DFT, which in a few left the potential's cell as it was.", "In our tests the cohesive energies of 22 transition metals missed by 0.4 eV per atom on average, and a compound carries its elements' errors in proportion.", "The states at the Fermi level are averaged over about 0.1 eV.", "The formation energy is relative to ω-Zr (lower in r²SCAN than its usual form) and ferromagnetic bcc Fe.", "r²SCAN puts the magnetic metals Cr, Fe and Co too low in energy beside many of their compounds, so one that has been made can seem unstable, most of all where that element is among its competing phases. In our tests, the formation energies of CoSb, Co₂P, Zr₂Co, HfCo₂, FeGe, FeSi and Cr₃Si lay about 0.1 to 0.2 eV per atom above measured ones, but those of Pt's alloys with Cr or Fe (CrPt₃, FePt, FePt₃ and Fe₃Pt) lay about as far below.", "r²SCAN can give a metal moments that are too large, or that the real one lacks, and can choose the wrong order."], "structure": {"origin_choice": 2, "cell": {"a": 7.1}, "sites": [["Zr", "8a", 0.125, 0.125, 0.125], ["Fe", "16d", 0.5, 0.5, 0.5]], "relaxed_in": "r²SCAN", "before_relaxation": {"source": "a measured one from the Crystallography Open Database", "space_group": "Fd-3m", "origin_choice": 2, "cell": {"a": 7.087}, "sites": [["Zr", "8a", 0.125, 0.125, 0.125], ["Fe", "16d", 0.5, 0.5, 0.5]]}}, "values": {"formation_energy_eV_per_atom": -0.2, "energy_above_hull_meV_per_atom": 0, "cohesive_energy_eV_per_atom": 5.21, "band_gap_eV": 0.0, "states_at_fermi_level_per_eV_per_atom": 0.6, "unenhanced_sommerfeld_coefficient_mJ_per_K2_per_mol_of_atoms": 1.42, "density_g_per_cm3": 7.53, "volume_Å3_per_atom": 14.92, "magnetic_order": "ferrimagnetic", "kind_of_order_is_decided_in_this_method": true, "net_moment_μB_per_formula_unit": 3.56, "dimensions_of_bonding": 3, "is_polar": false, "nearest_neighbours_Å": {"Fe–Fe": 2.51, "Zr–Fe": 2.94}, "neighbours": {"Zr": "12 Fe at 2.94 Å and 4 Zr at 3.07 Å", "Fe": "6 Fe at 2.51 Å and 6 Zr at 2.94 Å [icosahedron]"}, "lowest_mixture_of_other_formulas": [{"formula": "ZrFe3", "space_group": "P6_3/mmc", "share_of_atoms": 0.606, "formation_energy_eV_per_atom": -0.133, "structure_is_from": "Alexandria"}, {"formula": "Zr6Fe7", "space_group": "R-3m", "share_of_atoms": 0.394, "formation_energy_eV_per_atom": -0.098, "structure_is_from": "Alexandria"}], "energy_above_that_mixture_meV_per_atom": -81}, "measured": ["Measured at an unlisted temperature: a = 7.087 Å (Brückner et al., Physica Status Solidi 23, 475, 1967; COD 1523305). The relaxed volume is 0.6% larger.", "The measured enthalpy of formation is −0.259 ± 0.021 eV per atom, at 298 K, from a review of thermodynamic studies, taken here to be of the form with space group Fd-3m (assessed by Klein et al., Journal of Chemical Thermodynamics, 1994).", "The measured magnetic order is ferromagnetic, by magnetic and Mössbauer measurements (Muraoka et al., Journal of Physics F: Metal Physics, 1979).", "The measured net moment is 3.46 μB per formula unit, at 4.2 K, from the saturation magnetisation, on a single crystal (Warren et al., Journal of Physics: Condensed Matter, 1992).", "Another published value of the net moment is 3.14 μB per formula unit, at 4.2 K (quoted by Zhang and Zhang, arXiv:1503.06017, 2015).", "The measured ordered moment of its Fe atoms is 2.11 μB, leaving out a diffuse negative magnetisation, at 4.2 K, by polarised neutron diffraction, on a single crystal (Warren et al., Journal of Physics: Condensed Matter, 1992).", "The measured ordered moment of its Zr atoms is 0.32 μB, opposite to the moments of iron, at 4.2 K, by polarised neutron diffraction, on a single crystal (Warren et al., Journal of Physics: Condensed Matter, 1992).", "The measured Curie temperature is 631 K, by perturbed angular correlation, on a polycrystal (Motta et al., Physical Review B, 1999).", "The measured bulk modulus is 148.2 GPa, from the speeds of sound, on a polycrystal (Jacob et al., Inorganics, 2023).", "The measured isotropic shear modulus is 75.6 GPa, from the speeds of sound, on a polycrystal (Jacob et al., Inorganics, 2023). In a magnet, the spins and their domains can soften a measured modulus.", "The measured isotropic Young's modulus is 186 GPa (quoted by Sun et al., arXiv:2607.02918, 2026). In a magnet, the spins and their domains can soften a measured modulus.", "The measured hardness is 8.3 GPa, a Vickers hardness (quoted by Sun et al., arXiv:2607.02918, 2026).", "The measured longitudinal speed of sound is 5.67 km/s, on a polycrystal (Jacob et al., Inorganics, 2023).", "The measured transverse speed of sound is 3.14 km/s, on a polycrystal (Jacob et al., Inorganics, 2023).", "The measured Debye temperature is 432 K (quoted by Sun et al., arXiv:2607.02918, 2026).", "The measured melting point is 1946 K, from the phase diagram (assessed by the Alloy Phase Diagram Program).", "A measured enthalpy of formation is usually for about 298 K, and from the elements in their standard states. It includes zero-point motion and the heat that the compound and its elements take up from 0 K, which a calculated formation energy leaves out.", "A real order can be non-collinear, or repeat over a longer distance than any of the few arrangements that are calculated.", "A measured moment includes the orbital part, which a calculation without spin–orbit coupling leaves out.", "An ordered moment that is measured by neutrons includes the orbital part, and in an antiferromagnet is lowered by zero-point fluctuations of the spins, while a calculated one is the spin within a sphere.", "Measured: density 7.7 g/cm³.", "Measured: density 7614 kg/m³ (C15 Laves, polycrystal, X-ray density).", "Measured: density 7.69 g/cm³.", "Measured: formation enthalpy -75 kJ/mol (give or take 0.021, at 298 K, from a review of thermodynamic studies).", "Measured: formation enthalpy -75 kJ/mol (298.15 K, value recommended from a review of earlier thermodynamic measurements).", "Measured: saturation moment per atom 1.047 μB (4.2 K, saturation magnetization).", "Measured: saturation moment per atom 1.07 μB (C15, 4.2 K).", "Measured: saturation moment per atom 1.04 μB (cubic Laves, polycrystal, 4.2 K, saturation magnetization).", "Measured: volume 14.83 Å³/atom (diffraction)."], "notes_on_the_results": {"notes": ["Another structure of this formula, one from the Materials Project in space group P6_3/mmc, lies 2 meV per atom above the crystal, which counts as a tie, and has nearly the same volume.", "The relaxed crystal is itself among the listed phases, one from the Materials Project, and the Materials Project or the COD lists a sample in its space group."]}, "run_times": {"relaxation_and_ground_state": ["r²SCAN single point, 10 runs: from 4 s (6 atoms, 8×8×8 k-mesh, light settings) to 79 s (12 atoms, 256 k-points, spin-polarised, light settings) on 4 vCPUs, summing to 4.7 min.", "r²SCAN relaxation, 2 runs (spin-polarised): 34 s (6 atoms, 432 k-points, 4 steps) and 3.2 min (12 atoms, 256 k-points, 8 steps) on 4 vCPUs.", "r²SCAN relaxation, 2 runs (12 atoms, spin-polarised): 23 s (200 k-points, 3 steps) and 87 s (216 k-points, 10 steps) on 16 vCPUs (AMD EPYC).", "r²SCAN single point with band energies (6 atoms, 1,024 k-points, bands at 96 k-points, spin-polarised): 22 s on 4 vCPUs (Intel Xeon 6975P-C).", "Together these used 65 vCPU-minutes."]}}